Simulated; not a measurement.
{"formula": "Ti5VC4", "space_group": "C2/m", "property": "relaxed structure and formation energy", "method": {"name": "r²SCAN", "program": "our DFT code", "known_error": "On alloys and other crystals with few anions or none in our tests, it missed measured formation enthalpies by 0.05 eV per atom and volumes by 1.5% on average. Its competing phases and elements may have used one too. Put on one zero, their energies agreed within 0.13 meV per atom in nine of ten, but about one magnetic run in fifty ended in another state."}, "notes": ["A learned potential took the relaxation's first steps, and DFT finished it. No distortion of lower symmetry was looked for, except any that an order of spins or orbitals brings, so the crystal may be unstable against one.", "The hull is built from a list of measured and predicted phases of these elements, in the same method. Most of those were relaxed by a learned potential and then loosely by DFT, which in a few left the potential's cell as it was.", "In our tests the cohesive energies of 22 transition metals missed by 0.4 eV per atom on average, and a compound carries its elements' errors in proportion.", "The states at the Fermi level are averaged over about 0.1 eV.", "A label such as Ti1 counts that element's sites, in the structure's order.", "The formation energy is relative to ω-Ti (lower in r²SCAN than its usual form), bcc V and graphite.", "Our list of phases has no other structure of this formula, so none was compared."], "values": {"formation_energy_eV_per_atom": -0.763, "energy_above_hull_meV_per_atom": 109, "cohesive_energy_eV_per_atom": 6.62, "band_gap_eV": 0.0, "states_at_fermi_level_per_eV_per_atom": 0.67, "unenhanced_sommerfeld_coefficient_mJ_per_K2_per_mol_of_atoms": 1.57, "density_g_per_cm3": 4.8, "volume_Å3_per_atom": 11.7, "magnetic_order": "none", "dimensions_of_bonding": 3, "is_polar": false, "nearest_neighbours_Å": {"Ti–C": 2.05, "V–C": 2.14}, "neighbours": {"Ti1": "4 C at 2.16 Å, 2 V at 3.02 Å and 10 Ti (8 at 3.03 and 2 at 3.05 Å)", "Ti2": "4 C (3 at 2.10 and 1 at 2.13 Å), 10 Ti at 2.85 to 3.19 Å and 2 V at 2.96 Å", "Ti3": "3 C (1 at 2.05 and 2 at 2.08 Å), 10 Ti at 2.85 to 3.19 Å and 2 V at 2.93 Å", "V": "6 C at 2.14 Å, 10 Ti (4 at 2.93, 4 at 2.96 and 2 at 3.02 Å) and 2 V at 3.05 Å [VC₆ octahedron]", "C1": "5 Ti (2 at 2.08, 2 at 2.10 and 1 at 2.13 Å) and 1 V at 2.14 Å", "C2": "4 Ti (1 at 2.05, 1 at 2.10 and 2 at 2.16 Å) and 2 V at 2.14 Å"}, "lowest_mixture_of_other_formulas": [{"formula": "Ti6C5", "space_group": "C2/m", "share_of_atoms": 0.733, "formation_energy_eV_per_atom": -0.984, "structure_is_from": "Alexandria"}, {"formula": "Ti3C2", "space_group": "Fddd", "share_of_atoms": 0.167, "formation_energy_eV_per_atom": -0.903, "structure_is_from": "Alexandria"}, {"formula": "V", "share_of_atoms": 0.1}], "energy_above_that_mixture_meV_per_atom": 109}, "structure": {"cell": {"a": 13.105, "b": 3.054, "c": 6.039, "beta": 104.45}, "sites": [["Ti", "2a", 0, 0, 0], ["Ti", "4i", 0.3357, 0, 0.6484], ["Ti", "4i", 0.3376, 0, 0.1776], ["V", "2c", 0, 0, 0.5], ["C", "4i", 0.1684, 0, 0.5933], ["C", "4i", 0.4987, 0, 0.2515]], "relaxed_in": "r²SCAN", "before_relaxation": {"source": "a calculated one from the Alexandria database", "space_group": "C2/m", "cell": {"a": 13.16, "b": 3.061, "c": 6.049, "beta": 104.47}, "sites": [["Ti", "2a", 0, 0, 0], ["Ti", "4i", 0.3355, 0, 0.6486], ["Ti", "4i", 0.3374, 0, 0.1764], ["V", "2c", 0, 0, 0.5], ["C", "4i", 0.1685, 0, 0.5939], ["C", "4i", 0.4988, 0, 0.2511]]}}, "repeats": [{"of": "relaxation and ground state", "report": ["VASP relaxed Ti₅VC₄ again in r²SCAN, from our DFT code's structure but with its own starting spins, with VASP's own PAW files and energies of the elements. Our DFT code's values are in brackets.", "It has space group C2/m, with a = 13.106 Å (13.105 Å), b = 3.054 Å (3.054 Å), c = 6.038 Å (6.039 Å), β = 104.41° (104.45°), and no atom shifted by more than 0.003 Å within the cell.", "Formation energy: −0.765 eV per atom (−0.763).", "Volume: 11.70 Å³ per atom (11.70).", "Gap: 0.00 eV (0.00)."], "run_times": {"this_calculation": ["The learned potential PET-OMat, finite-difference Hessian to precondition DFT's relaxation, 2 runs (10 atoms): 8 to 9 s each on 4 vCPUs (AMD EPYC)."]}}], "notes_on_the_results": {"notes": ["No lower state came from starting with parallel or opposed spins."]}, "run_times": {"relaxation_and_ground_state": ["The learned potential PET-OMat, first guess at the structure, which DFT may not use (10 atoms): 11 s on 4 vCPUs (Intel Xeon).", "Our DFT code, r²SCAN single point, 2 runs (10 atoms): 12 s (288 k-points, light settings) and 21 s (96 k-points, spin-polarised) on 4 vCPUs (AMD EPYC).", "Our DFT code, r²SCAN single point, 10 runs: from 10 s (10 atoms, 288 k-points, spin-polarised, light settings) to 31 s (20 atoms, 144 k-points, spin-polarised, light settings) on 16 vCPUs (AMD EPYC), summing to 2.6 min.", "Our DFT code, r²SCAN relaxation (10 atoms, 405 k-points, 5 steps): 12 s on 16 vCPUs (AMD EPYC).", "Our DFT code, r²SCAN single point with band energies (10 atoms, 450 k-points, bands at 497 k-points): 14 s on 16 vCPUs (AMD EPYC).", "Together these used 51 vCPU-minutes."]}}